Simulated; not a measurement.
{"formula": "ZrNi2P2", "space_group": "I4/mmm", "property": "Raman spectrum", "method": {"name": "harmonic modes at Γ, from force constants by perturbation theory in r²SCAN", "program": "The DFT code, with our own scripts for the modes and their symmetries", "known_error": "In our tests on 8 metals, half of 23 measured Raman lines were met within 2.1%, but three were 13 to 15% off."}, "notes": ["Only a few kinds of bond are examined in naming a mode's motion, so it may also stretch others.", "The lines' areas aren't calculated.", "The k-points can move a metal's low modes far: in our tests a denser mesh raised one by half in one metal, and made a large imaginary one real in another.", "The remaining notes are on the crystal's structure and ground state.", "A real form can lie above another if it is made at high pressure or temperature. DFT can also misrank two forms, as r²SCAN puts rutile above anatase, and hcp Co above bcc."], "caution": "Some of these results are doubtful; see the notes after them.", "structure": {"cell": {"a": 3.695, "c": 9.447}, "sites": [["Zr", "2a", 0, 0, 0], ["Ni", "4d", 0, 0.5, 0.25], ["P", "4e", 0, 0, 0.3813]], "relaxed_in": "r²SCAN", "starting_structure": "a calculated one from the Materials Project"}, "values": {"lines_allowed_by_symmetry": 4, "strongest_line_cm-1": null, "strongest_line_percent_of_area": null, "strongest_line_efficiency_1e-9_per_cm_per_sr": null, "total_efficiency_1e-9_per_cm_per_sr": null, "lines": [{"frequency_cm-1": 155, "symmetry": "B1g", "kinetic_energy_and_motion": "Ni 100%"}, {"frequency_cm-1": 156, "symmetry": "Eg", "kinetic_energy_and_motion": "Ni 65%, P 35%"}, {"frequency_cm-1": 353, "symmetry": "Eg", "kinetic_energy_and_motion": "P 65%, Ni 35%; stretches Ni–P"}, {"frequency_cm-1": 449, "symmetry": "A1g", "kinetic_energy_and_motion": "P 100%; stretches P–P and Ni–P"}], "optical_modes_by_where_symmetry_allows_them": {"Raman": "A1g + B1g + 2Eg", "infrared": "2A2u + 2Eu"}}, "ground_state": {"method": "r²SCAN", "program": "dft", "energy_above_hull_meV_per_atom": 101, "magnetic_order": "none"}, "notes_on_the_results": {"notes": ["In r²SCAN the crystal has no gap, so any laser would be in resonance.", "A separate calculation of its harmonic spectrum, by frozen waves, found no imaginary mode at its own wavevectors.", "The remaining notes are on the crystal's structure and ground state.", "Another structure of this formula, one from Alexandria in space group P-3m1, lies 92 meV per atom below the crystal."]}, "run_times": {"this_property": ["r²SCAN DFPT Γ-point phonons with their ground state (5 atoms, 1,600 k-points): 2.3 min on 16 vCPUs (AMD EPYC)."]}}